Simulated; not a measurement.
{"formula": "Cs3Ag2ZnF9", "space_group": "P4/mmm", "property": "relaxed structure and formation energy", "method": {"name": "r²SCAN", "program": "dft", "known_error": "On oxides and halides in our tests, it missed measured formation enthalpies by 0.07 eV per atom and volumes by 1% on average. Its competing phases and elements may have used any of our builds. Put on one zero, their energies agreed within 0.13 meV per atom in nine of ten, but about one magnetic run in fifty ended in another state."}, "notes": ["A learned potential took the relaxation's first steps, and DFT finished it. No distortion of lower symmetry was looked for, except any that an order of spins or orbitals brings, so the crystal may be unstable against one.", "The hull is built from a list of measured and predicted phases of these elements, in the same method. Most of those were relaxed by a learned potential and then loosely by DFT, which in a few left the potential's cell as it was.", "In our tests the cohesive energies of 22 transition metals missed by 0.4 eV per atom on average, and a compound carries its elements' errors in proportion.", "The states at the Fermi level are averaged over about 0.1 eV.", "A label such as Cs1 counts that element's sites, in the structure's order.", "The formation energy is relative to bcc Cs, fcc Ag, hcp Zn and F₂ molecules.", "Our list of phases has no other structure of this formula, so none was compared."], "caution": "Some of these results are doubtful; see the notes after them.", "structure": {"cell": {"a": 4.329, "c": 13.267}, "sites": [["Cs", "1a", 0, 0, 0], ["Cs", "2g", 0, 0, 0.3404], ["Ag", "2h", 0.5, 0.5, 0.1719], ["Zn", "1d", 0.5, 0.5, 0.5], ["F", "1c", 0.5, 0.5, 0], ["F", "2e", 0, 0.5, 0.5], ["F", "2h", 0.5, 0.5, 0.3516], ["F", "4i", 0, 0.5, 0.1697]], "relaxed_in": "r²SCAN", "before_relaxation": {"source": "a calculated one, made by putting other elements into a structure from the Materials Project or the Crystallography Open Database and relaxing it with the learned potential PET-OMat", "space_group": "P4/mmm", "cell": {"a": 4.419, "c": 13.38}, "sites": [["Cs", "1a", 0, 0, 0], ["Cs", "2g", 0, 0, 0.3408], ["Ag", "2h", 0.5, 0.5, 0.1711], ["Zn", "1d", 0.5, 0.5, 0.5], ["F", "1c", 0.5, 0.5, 0], ["F", "2e", 0, 0.5, 0.5], ["F", "2h", 0.5, 0.5, 0.35], ["F", "4i", 0, 0.5, 0.1693]]}}, "values": {"formation_energy_eV_per_atom": -2.298, "energy_above_hull_meV_per_atom": 23, "cohesive_energy_eV_per_atom": 3.44, "band_gap_eV": 0.0, "states_at_fermi_level_per_eV_per_atom": 0.23, "unenhanced_sommerfeld_coefficient_mJ_per_K2_per_mol_of_atoms": 0.54, "density_g_per_cm3": 5.68, "volume_Å3_per_atom": 16.57, "magnetic_order": "none", "dimensions_of_bonding": 3, "is_polar": false, "nearest_neighbours_Å": {"Zn–F": 1.97, "Ag–F": 2.16, "Cs–F": 3.03}, "neighbours": {"Cs1": "12 F (4 at 3.06 and 8 at 3.12 Å) [CsF₁₂ cuboctahedron]", "Cs2": "12 F (4 at 3.03, 4 at 3.06 and 4 at 3.13 Å) [CsF₁₂ cuboctahedron]", "Ag": "6 F (4 at 2.16, 1 at 2.28 and 1 at 2.38 Å) [AgF₆ octahedron, uneven bonds]", "Zn": "6 F (2 at 1.97 and 4 at 2.16 Å) [ZnF₆ octahedron]", "F1 and F4": "2 Ag at 2.16 to 2.28 Å (178 to 180° apart) and 4 Cs at 3.06 to 3.13 Å", "F2": "2 Zn at 2.16 Å (180° apart) and 4 Cs at 3.03 Å", "F3": "1 Zn at 1.97 Å, 1 Ag at 2.38 Å (Zn–F–Ag 180°) and 4 Cs at 3.06 Å"}, "shortest_distances_of_other_pairs_Å": {"Cs–Zn": 3.72, "Cs–Ag": 3.79}, "lowest_mixture_of_other_formulas": [{"formula": "CsAgF3", "space_group": "I4/mcm", "share_of_atoms": 0.667, "formation_energy_eV_per_atom": -2.085, "structure_is_from": "the Materials Project"}, {"formula": "CsZnF3", "space_group": "R-3m", "share_of_atoms": 0.333, "formation_energy_eV_per_atom": -2.793, "structure_is_from": "our own calculations"}], "energy_above_that_mixture_meV_per_atom": 23}, "notes_on_the_results": {"notes": ["Through its 6 F, Ag shares corners with 5 Ag (Ag–F–Ag 178 to 180°) and 1 Zn. Through its 6 F, Zn shares corners with 2 Ag and 4 Zn (Zn–F–Zn 180°). That count leaves out Cs.", "Weak moments appear on a coarse mesh of k-points, but the finest leaves only a net 0.15 μB in its cell of 15 atoms, which counts as a trace.", "Its Fermi level lies about 0.9 eV below a gap of about 3.3 eV, with 2 holes between them for every 15 atoms.", "By the formula's charges, there are holes on its Ag or its anions, which r²SCAN may spread too far. So the real crystal may have moments or a gap, as most other salts with such holes do in our calculations."]}, "run_times": {"relaxation_and_ground_state": ["The learned potential PET-MAD, first guess at the structure, which DFT may not use (15 atoms): 15 s on 4 vCPUs (AMD EPYC).", "r²SCAN single point, 7 runs (15 atoms): from 13 s (128 k-points, light settings) to 48 s (128 k-points, spin-polarised, light settings) on 4 vCPUs (Intel Xeon), summing to 3.5 min.", "r²SCAN single point, 9 runs (spin-polarised): from 11 s to 46 s (both of those: 30 atoms, 64 k-points, light settings) on 16 vCPUs, summing to 3.3 min.", "r²SCAN relaxation, 2 runs (15 atoms, 144 k-points, spin-polarised, 5 steps): 20 to 26 s each on 16 vCPUs (Intel Xeon).", "r²SCAN single point with band energies (15 atoms, 243 k-points, bands at 111 k-points): 14 s on 16 vCPUs (Intel Xeon).", "Together these used 83 vCPU-minutes."]}}